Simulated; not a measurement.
{"formula": "Sr2CuAu3Al4", "space_group": "P-4m2", "property": "Bader charges", "method": {"name": "r²SCAN, with Bader's analysis of the density", "program": "our DFT code", "known_error": "In our tests on over 100 crystals, our DFT code's and VASP's mean charges of an element differed by 0.01 e in the median, and by about 0.3 e at most, in perchlorates, where our DFT code's match a calculation with all the electrons."}, "notes": ["Sites are numbered by element in the order of the structure's list, and are given only where an element's atoms differ by 0.05 e or more.", "A Bader charge is not an oxidation state: in a salt it's usually smaller, and in an alloy it also counts how the atoms share the space.", "Our own script averages the atoms' charges, and gives any maximum of the density on a bond between two like atoms of a non-metal or metalloid to those atoms.", "Electrons between the atoms, as in an electride, count as an atom's unless the density has a maximum there.", "The values leave out spin–orbit coupling."], "values": {"mean_charges_e": {"Sr": 1.4, "Cu": -0.95, "Au": -2.53, "Al": 1.43}, "charges_of_unlike_sites_e": {"Au1": -2.13, "Au2": -2.73, "Al1": 1.52, "Al2": 1.53, "Al3": 1.35}, "mean_basin_volumes_Å3": {"Sr": 18.6, "Cu": 21.6, "Au": 35.2, "Al": 10.8}}, "structure": {"cell": {"a": 4.445, "c": 10.506}, "sites": [["Sr", "2g", 0, 0.5, 0.2456], ["Cu", "1a", 0, 0, 0], ["Au", "1b", 0.5, 0.5, 0], ["Au", "2g", 0, 0.5, 0.6323], ["Al", "1c", 0.5, 0.5, 0.5], ["Al", "1d", 0, 0, 0.5], ["Al", "2g", 0, 0.5, 0.8818]], "relaxed_in": "r²SCAN", "starting_structure": "a calculated one from the Alexandria database"}, "ground_state": {"method": "r²SCAN", "program": "our DFT code", "energy_above_hull_meV_per_atom": 31, "magnetic_order": "none"}, "run_times": {"this_property": ["Our DFT code, r²SCAN single point with Bader charges (10 atoms, 432 k-points): 44 s on 4 vCPUs (AMD EPYC)."]}}